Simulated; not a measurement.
{"formula": "CsAgHgS2", "space_group": "Cmme", "property": "orbital make-up of the electronic states", "method": {"name": "r²SCAN+rVV10, with Löwdin's projections of the states", "program": "our DFT code", "known_error": "In our tests on 61 crystals, our DFT code and VASP agreed within 0.05 eV on a centre and 1 point on a share nine times in ten, but another choice of orbitals often changes a share by 10 to 60% of itself, and typically moves a centre by 0.1 eV, or by 0.3 for an early metal's d and 0.7 for a metal's p."}, "notes": ["Our DFT code projects the states on free atoms' orbitals, made orthogonal by Löwdin's method, and our own script averages over energy, so counts and shares are approximate.", "A shell's centre is the mean energy of the middle 80% of its filled states, over all its element's atoms, and its marks are the means around their 10% and 90% points. Its count includes its share of the bonds, so a formally empty shell has one too.", "Energies are from the valence-band top, and states are counted down to −12 eV, or −17 for Cs 5p, Hg 5d and S 3p. A shell may have gaps between its marks, so its centre is a mean and needn't be a level. Weight in a distant band can pull a mark far out, and the centre too.", "The shares of the highest filled and the lowest empty state are means over any states that are degenerate with them. Those within 0.3 eV can differ, since a flatter band nearby can outweigh that state.", "The empty d shell of Cs isn't projected on, so the other atoms' shares take in part of that weight.", "These states are calculated without spin–orbit coupling, which would split Cs 5p and Hg 5d.", "The remaining notes are on the crystal's structure and ground state.", "r²SCAN+rVV10 puts Cu's and Ag's filled d levels too high, so such a compound's gap is typically 0.6 to 1.1 eV too narrow, and can close."], "caution": "Some of these results are doubtful; see the notes after them.", "values": {"filled_shells": {"Cs 5p": {"electrons_per_atom": 6.0, "centre_eV": -8.33, "lower_mark_eV": -8.5, "upper_mark_eV": -7.9}, "Ag 4d": {"electrons_per_atom": 9.7, "centre_eV": -3.57, "lower_mark_eV": -4.6, "upper_mark_eV": -2.1}, "Hg 5d": {"electrons_per_atom": 10.0, "centre_eV": -6.51, "lower_mark_eV": -6.9, "upper_mark_eV": -5.1}, "S 3p": {"electrons_per_atom": 5.0, "centre_eV": -2.2, "lower_mark_eV": -5.4, "upper_mark_eV": -0.6}}, "shares_within_0.3_eV_of_the_valence_band_top_percent": {"S 3p": 62, "Ag 4d": 22, "Hg 5d": 4, "the rest": 12}, "shares_within_0.3_eV_of_the_conduction_band_bottom_percent": {"S 3p": 30, "Ag 4d": 6, "the rest": 64}, "shares_of_the_highest_filled_state_percent": {"S 3p": 62, "Ag 4d": 22, "Hg 5d": 5, "the rest": 11}, "shares_of_the_lowest_empty_state_percent": {"S 3p": 24, "Ag 4d": 7, "the rest": 69}}, "structure": {"cell": {"a": 6.406, "b": 13.988, "c": 6.214}, "sites": [["Cs", "4g", 0, 0.25, 0.2394], ["Ag", "4c", 0, 0, 0], ["Hg", "4b", 0.25, 0, 0.5], ["S", "8m", 0, 0.1128, 0.7172]], "relaxed_in": "r²SCAN+rVV10", "starting_structure": "a calculated one, made by putting other elements into a structure from the Materials Project or the Crystallography Open Database and relaxing it with the learned potential PET-OMat"}, "ground_state": {"method": "r²SCAN+rVV10", "program": "our DFT code", "energy_above_hull_meV_per_atom": 33, "magnetic_order": "none"}, "notes_on_the_results": {"notes": ["The highest energy at which Cs 5p holds most of the states is −8.03 eV, and the next band begins 0.65 eV above that.", "The rest of the states lies in shells that aren't named, such as most elements' outer s, or in no orbital, as between the atoms. At the conduction-band bottom it is so large that the named shells are a poor description. Most metals' empty p shells aren't projected on, so their neighbours' counts and shares take in part of that weight.", "The remaining notes are on the crystal's structure and ground state.", "The crystal lies 33 meV per atom above another structure of this formula, one from Alexandria in space group Cmme too but with its atoms arranged differently."]}, "run_times": {"this_property": ["Our DFT code, r²SCAN+rVV10 single point with density of states (10 atoms, 100 k-points, 900-point k-mesh for the density of states): 24 s on 16 vCPUs (Intel Xeon)."]}}